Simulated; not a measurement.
{"formula": "Ba6Ag3Au", "space_group": "P2_1/m", "property": "orbital make-up of the electronic states", "method": {"name": "r²SCAN, with Löwdin's projections of the states", "program": "our DFT code", "known_error": "In our tests on 61 crystals, our DFT code and VASP agreed within 0.05 eV on a centre and 1 point on a share nine times in ten, but another choice of orbitals often changes a share by 10 to 60% of itself, and typically moves a centre by 0.1 eV, or by 0.3 for an early metal's d and 0.7 for a metal's p."}, "notes": ["Our DFT code projects the states on free atoms' orbitals, made orthogonal by Löwdin's method, and our own script averages over energy, so counts and shares are approximate.", "A shell's centre is the mean energy of the middle 80% of its filled states, over all its element's atoms, and its marks are the means around their 10% and 90% points. Its count includes its share of the bonds, so a formally empty shell has one too.", "Energies are from the Fermi level, and states are counted down to −12 eV, or −17 for Ba 5p. A shell may have gaps between its marks, so its centre is a mean and needn't be a level. Weight in a distant band can pull a mark far out, and the centre too.", "Densities of states are of both spins, and are converged to about 5%, except beside narrow peaks and in dips. Those at the Fermi level are averaged over about 0.1 eV, so beside a steep edge they take in its tail.", "The rest of the states lies in shells that aren't named, such as most elements' outer s, or in no orbital, as between the atoms. Most metals' empty p shells aren't projected on, so their neighbours' counts and shares take in part of that weight.", "The empty d shell of Ba is projected on for the shares, and not for the counts.", "The d shell of Ba is wide enough to take in part of the neighbours' states, so its weight at the Fermi level can be too high.", "These states are calculated without spin–orbit coupling, which would split Au 5d and Ba 5p."], "caution": "The crystal's structure or ground state is in some doubt; see the notes after the results.", "structure": {"cell": {"a": 12.793, "b": 4.644, "c": 15.561, "beta": 112.42}, "sites": [["Ba", "2e", 0.0162, 0.25, 0.3886], ["Ba", "2e", 0.0599, 0.25, 0.901], ["Ba", "2e", 0.3993, 0.25, 0.5903], ["Ba", "2e", 0.6545, 0.25, 0.9005], ["Ba", "2e", 0.6628, 0.25, 0.1974], ["Ba", "2e", 0.7371, 0.25, 0.6781], ["Ag", "2e", 0.1644, 0.25, 0.1484], ["Ag", "2e", 0.4318, 0.25, 0.9764], ["Ag", "2e", 0.8071, 0.25, 0.4705], ["Au", "2e", 0.4261, 0.25, 0.2671]], "relaxed_in": "r²SCAN", "starting_structure": "a calculated one from the Alexandria database"}, "values": {"filled_shells": {"Ba 5p": {"electrons_per_atom": 6.0, "centre_eV": -14.55, "lower_mark_eV": -14.8, "upper_mark_eV": -14.3}, "Ag 4d": {"electrons_per_atom": 9.9, "centre_eV": -4.97, "lower_mark_eV": -5.4, "upper_mark_eV": -4.5}, "Au 5d": {"electrons_per_atom": 9.8, "centre_eV": -4.53, "lower_mark_eV": -5.0, "upper_mark_eV": -4.4}}, "states_at_the_fermi_level_per_eV_per_atom": 0.67, "mean_states_per_eV_per_atom_in_ranges_from_the_fermi_level": {"−1.5 to 0 eV": 0.53, "−0.3 to 0 eV": 0.81, "0 to 0.3 eV": 0.77, "0 to 1.5 eV": 1.27}, "shares_at_the_fermi_level_percent": {"Ba 5d": 72, "Ag 4d": 1, "the rest": 26}, "states_at_the_fermi_level_per_eV_per_atom_of_its_element": {"Ba 5d": 0.81, "Ag 4d": 0.019, "Au 5d": 0.033}}, "ground_state": {"method": "r²SCAN", "program": "our DFT code", "energy_above_hull_meV_per_atom": 46, "magnetic_order": "ferromagnetic", "kind_of_order_is_decided_in_this_method": false}, "notes_on_the_results": {"notes": ["Within 1.5 eV of the Fermi level the density of states, per eV and atom and averaged over about 0.1 eV, is highest (1.55) at +1.00 eV. Within 1.5 eV of the Fermi level it is lowest (0.13) at −1.40 eV.", "The remaining notes are on the crystal's structure and ground state.", "The magnetic order is undecided, since a rougher run with opposed spins, which are slight within the atomic spheres, ended near or below parallel spins and wasn't followed up. DFT often gives a metal weak moments that the real one lacks, so this one's may not be real."]}, "run_times": {"this_property": ["Our DFT code, r²SCAN single point with density of states, 4 runs (20 atoms, 420-point k-mesh for the density of states, spin-polarised): from 19 min (72 k-points) to 38 min (240 k-points) on 32 vCPUs (Intel Xeon), summing to 1.7 h.", "Our DFT code, r²SCAN single point with density of states, with its SCF unconverged, 2 runs (20 atoms, 240 k-points, 420-point k-mesh for the density of states, spin-polarised): 22 to 32 min each on 16 vCPUs (Intel Xeon).", "Together these used 70 vCPU-hours.", "Of these, the runs added for the analysis of the shells (methods run: r²SCAN) used 31 vCPU-hours.", "Of these, the runs added for the analysis of the Fermi level (methods run: r²SCAN) used 39 vCPU-hours.", "A calculation may also rest on runs that weren't added for it."]}}